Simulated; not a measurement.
{"film": "amorphous Ga–Zn oxide (Ga:Zn = 5:1)", "defect": "one F in place of an O", "series": "F atoms in place of O in amorphous Ga–Zn oxide (Ga:Zn = 5:1), from site to site", "method": "Plane-wave PAW DFT in our DFT code, at the one k-point (¼, ¼, ¼) and at the film's own fixed lattice. r²SCAN found the structures, with the middle of a smooth cutoff at 330 eV in the searches and then at 540 eV. HSE06, DD-PBE0 and HISS are single points at those structures, at 510 eV. DD-PBE0 has 1/ε∞ = 0.309 of exact exchange, by the film's calculated ε∞, and HISS is a double range-separated hybrid. An even number of electrons was relaxed without spin, and then tested for a lower magnetic state in r²SCAN, but not in the hybrids. \"HSE06, relaxed\" is no single point, but has each structure converged again in HSE06. At each charge DFT relaxed starting structures about the site. Where a first round of those gave a form of the wanted sort, with an even number of electrons, a learned potential proposed more. The lowest form of that sort was taken, which needn't be the lowest in the cell. Where hops were searched, it then settled, step by step, into any lower minimum that it reaches with its charge kept, either over less than 0.2 eV or, if that minimum is no hop away, by a way no higher than its lowest hop. The film wasn't annealed about it. At +1 it's the ion F⁻ at the chosen O's site, or within 2.5 Å of it. At −1, r²SCAN searched for a form that traps two further electrons on metals, of which one lies within 4.2 Å of that site or of the ion. Where there is none, or the level (+1/−1) lies over the conduction edge, it's a shallow donor as far as this search shows, and any such trap is at most metastable. Its starts had the ion at or beside its site, so that form and level are for an ion that has had no time to diffuse away. Parting into a neutral vacancy and a distant ion is often lower, and is estimated apart, where both were calculated. That adds the vacancy's formation energy to that of the added ion that is its cell's lowest in r²SCAN, with no interaction or barrier. Charge 0 wasn't searched, since all three traps of one electron that we tested gave it to the band in a larger cell. A formation energy has the Fermi level at the same method's conduction edge, counts F from ½F₂ and O from ½O₂ at rest, and has Kumagai and Oba's correction for a charge's images. A level (q/q′) is the Fermi level at which those charges' lowest forms tie. Unless they say otherwise, levels are counted from the same method's conduction edge in the perfect cell, with its atoms at rest, so a positive one is in the band. The valence edge is that cell's highest filled level, and a level under it means that the holes would rather be in the band. Two charges' forms may lie at different places, and what is calculated from both then includes the energy of that move. The edges are from a 2×2×2 mesh through Γ. Electrons that spread over more than a quarter of the atoms are the band's, and give no value. Atoms' charges and spins, lengths and harmonic wavenumbers are r²SCAN's, the last with all but the defect's own atoms held. A free energy adds the ideal gases, those atoms' modes and an O₂'s spin states, less the chosen O's three modes for each O of the film that those atoms include or replace, and no other change in the film's vibrations or edges. To see whether the glass itself had relaxed, each of r²SCAN's forms was undone and relaxed, which can miss a gain. A form one hop away wasn't, and may include one. It's the end of a hop that was recorded, and others may end lower. In, Ga and Zn count as bonded to O, F or N within 2.65, 2.35 and 2.5 Å, and to Cl within 0.35 more. Two anions are bonded within 2.1 Å, or 2.3 with Cl. A metal's count of O leaves out an added O₂. Its bond to O is broken or made if it passes that length by 0.15 Å on both sides. Coordinates are in Å from the middle of the defect's anions, or from the O that has most of a lone hole, as are a form's distances to the chosen site and to other forms. The film's change leaves out any atom that is added or taken out, with its bonds.", "film's_making": "The film is modelled by 8 cubic, periodic and stoichiometric cells of 174 atoms, with no surface and no hydrogen of their own. A learned potential cooled each from a melt, at 10 K/ps from 1,900 to 700 K, at no pressure. r²SCAN relaxed the cells to zero pressure, though a cube keeps a shear stress of about 1 GPa, and aged them: it put a vacancy (neutral, and +2) or a proton at each O, or a hydride beside each metal atom, relaxed, undid that and relaxed again, and kept any form that was over 0.04 eV lower with no O–O or metal–metal bond. A wider search can still find lower ones. A sputtered or ALD film isn't made so, and its structure may differ.", "known_errors": "At 30 sites of ten such defects in three compositions, r²SCAN's search was repeated with up to twice the starts and other random shakes. Of their 55 forms, 51 kept their energy within 0.05 eV. The other four differed by 0.3 to 0.5 eV (20 to 35% of r²SCAN's mean gap), two each way, so a search can miss a lower form. The two that fell were among the five traps beside F or Cl, so the level (+1/−1) may well be too high, there by 0.15 eV. In cells four times as large, relaxed again in r²SCAN at the lower cutoff and with no new search, 55 formation energies moved by 0.13 eV, and 39 levels by 0.12 (root mean squares; both about 9% of that gap). Those of charged added O, of two holes and of two trapped electrons moved by up to 0.5. At the same structures, 16 r²SCAN levels differed in VASP by 0.04 eV, and 47 formation energies by 0.08 (root mean squares; 3 and 6% of that gap). From each method's conduction edge, 27 two-electron levels of added O, and of N, F or Cl in an O's place, lay on average 0.60 eV higher in r²SCAN than in the RPA with G₀W₀'s edge, and 0.42 higher in HSE06 (20 and 14% of G₀W₀'s gap). DD-PBE0's and HISS's differed from the RPA's by 2 and 4% of it (root mean squares).", "lab_check": "No energy or level of this defect in an amorphous film was compared with a measurement, so those and their trends with composition are unchecked. In crystals, the enthalpies of making ZnF₂ and GaF₃ from their metals' oxides and F₂, with O₂ given off, were compared with measured ones, at 298 K and with r²SCAN's harmonic modes. HSE06's were 2.5% off (0.05 eV for each F; a root mean square), within our bar of 0.2 eV, r²SCAN's and DD-PBE0's 3%, and HISS's 6%. In crystalline In₂O₃ and ZnO, r²SCAN's search found no form that traps further electrons. That agrees with measured films of In₂O₃ and (Mg,Zn)O, in which F is a shallow donor, though most of their F gives no carrier. HSE06's gap of amorphous InGaZnO₄ is 21% under measured ones, and DD-PBE0's and HISS's are 8 to 9% over.", "cell": {"atoms": "Ga60 Zn12 O102", "side_Å": 12.86, "film's_density_g/cm³": 5.2}, "site": "cell 7, site 93 (Ga3), an O that was chosen at random, apart from its cell's others", "that_O_in_the_perfect_film": {"its_metals_(and_how_many_O_each_has)": "Ga at 1.85 Å (4 O), Ga at 1.85 Å (4 O), Ga at 1.89 Å (4 O)", "Bader_charge_e": -1.34, "electron's_potential_energy_over_the_mean_at_O_eV": -0.56, "atoms_within_3.5_Å_of_it_xyz": "O 0.00 0.00 0.00; Ga -0.51 -0.95 -1.51; Ga 1.57 -0.21 0.95; Ga -1.00 1.40 0.78; O 1.52 1.38 1.79; O 0.58 -2.42 -1.23; O -0.32 0.28 -2.88; O -2.27 -1.28 -1.34; O -2.65 1.28 0.15; O 1.53 -1.82 1.81; O -0.89 1.16 2.63; O -0.22 3.03 0.45; Ga 1.38 1.04 -2.62; O 3.18 -0.17 -0.01; O 1.88 2.21 -1.30; Zn 0.48 -3.16 0.63; Ga 1.66 2.97 0.62"}, "cell's_gap_eV": {"r²SCAN": 2.26, "HSE06": 3.5, "DD-PBE0": 4.81, "HISS": 4.45, "HSE06, relaxed": 3.53}, "calculated_static_permittivity_in_the_correction": 11.0, "charges": [{"charge": "+1", "starting_structures": "26, of which 2 went to another place or bonding", "it_is": "a fluoride ion", "its_anions": [{"atom": "F", "its_metals_(and_how_many_O_each_has)": "Ga at 1.88 Å (3 O), Ga at 1.97 Å (4 O), Ga at 2.29 Å (4 O)", "Bader_charge_e": -0.81}], "from_the_chosen_site_Å": 1.13, "film's_change": {"furthest_move": "O by 1.61 Å", "move_over_0.5_Å": "4 O", "bonds_broken": "1 Ga–O", "bonds_made": "2 Ga–O"}, "atoms_within_3.5_Å_xyz": "F 0.00 0.00 0.00; Ga 1.01 -0.19 1.57; Ga -1.58 -0.80 -0.86; Ga 0.49 1.12 -1.93; O -0.60 -2.37 -0.56; O 0.22 1.30 2.17; O -1.23 0.44 -2.22; O -2.51 0.17 0.61; O 1.04 2.36 -0.68; Ga -1.63 1.42 1.59; O 2.59 -0.13 0.68; O 1.58 -0.39 -2.15; O 0.67 -1.73 2.43; Ga 2.72 -1.11 -0.96; Ga 0.76 3.00 1.19; Zn -0.48 -3.08 1.26; O -1.15 3.10 1.05", "its_own_atoms'_wavenumbers_cm⁻¹": [526, 305, 251], "formation_energy_eV": {"r²SCAN": 0.27, "HSE06": 0.55, "DD-PBE0": 1.05, "HISS": 0.91, "HSE06, relaxed": 0.58}, "of_which_the_images'_correction_in_r²SCAN_eV": 0.11, "to_add_for_a_free_energy_eV": {"against": "1 bar of F₂ and 0.2 bar of O₂", "100 °C": -0.05}}, {"charge": "−1", "starting_structures": "47, of which 17 shared their charge with a band, or had no bond to hold it", "it_is": "a fluoride ion, with two electrons trapped near it", "its_anions": [{"atom": "F", "its_metals_(and_how_many_O_each_has)": "Ga at 1.92 Å (4 O), Ga at 2.16 Å (4 O)", "Bader_charge_e": -0.8}], "trapped_electrons": {"of_the_highest_filled_level": "Ga with 3 O has 20% (and gains 0.64 e), Ga with 3 O has 18% (and gains 0.55 e)", "closest_of_those_metals": "Ga–Ga at 2.46 Å, against 3.30 in the perfect film"}, "from_the_chosen_site_Å": 1.98, "film's_change": {"furthest_move": "O by 0.75 Å", "move_over_0.5_Å": "2 O and 2 Ga", "bonds_broken": "2 Ga–O", "bonds_made": "2 Ga–O"}, "atoms_within_3.5_Å_xyz": "F 0.00 0.00 0.00; Ga -0.63 0.38 1.78; Ga 0.20 2.09 -0.51; O 0.05 2.12 1.36; O -1.97 -0.89 1.49; Ga 2.47 0.21 -1.15; O -1.35 1.94 -1.40; O 2.10 1.78 -0.28; O 2.65 -1.21 0.06; Ga 0.81 -0.31 -2.90; O 0.45 -0.61 2.95; O -1.00 -0.63 -2.82; Ga -1.39 -2.61 1.02; O -0.07 -3.15 -0.08; Zn 1.56 -2.59 -0.94; Ga -2.36 0.59 -2.20", "its_own_atoms'_wavenumbers_cm⁻¹": [391, 287, 204], "trapped_electrons'_Kohn–Sham_level_from_the_conduction_edge_eV": {"r²SCAN": -1.34, "HSE06": -2.13, "DD-PBE0": -3.3, "HISS": -2.81, "HSE06, relaxed": -2.11}, "formation_energy_eV": {"r²SCAN": 0.52, "HSE06": 0.28, "DD-PBE0": -0.24, "HISS": 0.06, "HSE06, relaxed": 0.25}, "of_which_the_images'_correction_in_r²SCAN_eV": 0.13, "to_add_for_a_free_energy_eV": {"against": "1 bar of F₂ and 0.2 bar of O₂"}}], "between_the_charges'_forms_in_r²SCAN_Å": {"+1 and −1": 3.0}, "levels_from_the_conduction_edge_eV": {"(+1/−1)": {"r²SCAN": 0.13, "HSE06": -0.14, "DD-PBE0": -0.65, "HISS": -0.43, "HSE06, relaxed": -0.16}}, "stablest_of_these_charges_at_the_conduction_edge,_before_any_hop": {"r²SCAN": "+1", "HSE06": "−1", "DD-PBE0": "−1", "HISS": "−1", "HSE06, relaxed": "−1"}, "those_methods_agree_on_it": false, "formation_energy_of_this_site's_bare_vacancy,_before_any_settling_elsewhere,_by_charge_eV": {"+2": {"r²SCAN": 3.87, "HSE06": 4.13, "DD-PBE0": 5.22, "HISS": 5.03, "HSE06, relaxed": 4.17}, "0": {"r²SCAN": 4.02, "HSE06": 3.79, "DD-PBE0": 3.87, "HISS": 4.13, "HSE06, relaxed": 3.79}}, "if_it_parts_into_that_vacancy_and_a_distant_ion": {"added_ions_compared_in_this_cell": 2, "formation_energy_of_the_lowest_at_−1_eV": {"r²SCAN": -3.66, "HSE06": -3.61, "DD-PBE0": -4.19, "HISS": -4.09, "HSE06, relaxed": -3.65}, "its_sum_with_the_neutral_vacancy's_eV": {"r²SCAN": 0.36, "HSE06": 0.18, "DD-PBE0": -0.31, "HISS": 0.03, "HSE06, relaxed": 0.14}, "that_sum_over_the_searched_form_at_−1_eV": {"r²SCAN": -0.17, "HSE06": -0.1, "DD-PBE0": -0.08, "HISS": -0.02, "HSE06, relaxed": -0.11}, "level_(+1/−1)_with_that_sum,_from_the_conduction_edge_eV": {"r²SCAN": 0.04, "HSE06": -0.19, "DD-PBE0": -0.68, "HISS": -0.44, "HSE06, relaxed": -0.22}}, "notes": ["At charge +1, this is the form into which it settled while its hops were searched, 0.35 eV under the first search's lowest in r²SCAN. ", "At charge −1 the ion lies 2.0 Å from its site, so that form may be better seen as an added ion near a neutral vacancy.", "At charge +1, it settled outside the places or the bonding that were searched, and the values are for where it went.", "In r²SCAN it's a shallow donor here, unless the ion can leave its site behind, and this form at −1 is at most metastable."], "note_on_the_runs": "A run of rough relaxations has up to four, with the time of all and the steps of the longest.", "run_times": ["rough r²SCAN relaxations of a search, in our DFT code, 38 runs (174 atoms): 52 to 1,834 s each on 4 vCPUs (AMD EPYC, AMD EPYC 9755, Intel Xeon).", "relaxations with a learned potential, and not DFT (174 atoms): 5 s on one shared H100.", "r²SCAN relaxation and single point, in our DFT code, 4 runs (174 atoms): 211 to 825 s each on 8 vCPUs (AMD EPYC, AMD EPYC 9755, Intel Xeon).", "single points in HSE06, DD-PBE0, HISS, with the search for lower states, in our DFT code, 4 runs (174 atoms): 38 to 47 s each on one H100.", "HSE06 relaxation and single point, in our DFT code, 4 runs (174 atoms): 21 to 31 s each on one H100.", "r²SCAN force constants by finite differences, in our DFT code, 4 runs (174 atoms): 205 to 675 s each on 8 vCPUs (AMD EPYC, AMD EPYC 9755, Intel Xeon).", "the molecule F₂ in each method, with its modes, in our DFT code (2 atoms): 155 s on 8 vCPUs (AMD EPYC).", "the molecule O₂ in each method, in our DFT code (2 atoms): 44 s on one H200.", "single points in r²SCAN, HSE06, DD-PBE0, HISS, with the search for lower states, in our DFT code (174 atoms): 127 s on one H100.", "single points in HSE06, with the search for lower states, in our DFT code (174 atoms): 41 s on one H100."]}